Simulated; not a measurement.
{"formula": "BaVO2(PO4)", "space_group": "P2_1/c", "property": "orbital make-up of the electronic states", "method": {"name": "r²SCAN, with Löwdin's projections of the states", "program": "our DFT code", "known_error": "In our tests on 61 crystals, our DFT code and VASP agreed within 0.05 eV on a centre and 1 point on a share nine times in ten, but another choice of orbitals often changes a share by 10 to 60% of itself, and typically moves a centre by 0.1 eV, or by 0.3 for an early metal's d and 0.7 for a metal's p."}, "notes": ["Our DFT code projects the states on free atoms' orbitals, made orthogonal by Löwdin's method, and our own script averages over energy, so counts and shares are approximate.", "A shell's centre is the mean energy of the middle 80% of its filled states, over all its element's atoms, and its marks are the means around their 10% and 90% points. Its count includes its share of the bonds, so a formally empty shell has one too.", "What a shell has below the lowest energy that is counted, as in the 2s bands of N, O and F, is left out, so its count can be short.", "Energies are from the valence-band top, and states are counted down to −12 eV, or −17 for Ba 5p. A shell may have gaps between its marks, so its centre is a mean and needn't be a level. Weight in a distant band can pull a mark far out, and the centre too.", "The shares of the highest filled and the lowest empty state are means over any states that are degenerate with them. Those within 0.3 eV can differ, since a flatter band nearby can outweigh that state.", "The rest of the states lies in shells that aren't named, such as most elements' outer s, or in no orbital, as between the atoms. Most metals' empty p shells aren't projected on, so their neighbours' counts and shares take in part of that weight.", "The empty d shell of Ba is projected on for the shares, and not for the counts.", "The d shell of Ba is wide enough to take in part of the neighbours' states, so its weight in the filled states can be too high.", "These states are calculated without spin–orbit coupling, which would split Ba 5p.", "The remaining notes are on the crystal's structure and ground state.", "In our tests on thirteen oxides of pentavalent V, the gap in r²SCAN was from 13% narrower than the measured one to 30% wider, and more often wider."], "structure": {"cell": {"a": 5.704, "b": 10.027, "c": 8.69, "beta": 91.11}, "sites": [["Ba", "4e", 0.1497, 0.1903, 0.0865], ["V", "4e", 0.3442, 0.5875, 0.0849], ["P", "4e", 0.3474, 0.6163, 0.7201], ["O", "4e", 0.0975, 0.6296, 0.1601], ["O", "4e", 0.1289, 0.5859, 0.6255], ["O", "4e", 0.2845, 0.6689, 0.884], ["O", "4e", 0.311, 0.0675, 0.516], ["O", "4e", 0.4862, 0.0181, 0.2339], ["O", "4e", 0.4936, 0.2238, 0.8515]], "relaxed_in": "r²SCAN", "starting_structure": "a measured one from the Crystallography Open Database"}, "values": {"filled_shells": {"Ba 5p": {"electrons_per_atom": 5.9, "centre_eV": -10.01, "lower_mark_eV": -10.1, "upper_mark_eV": -8.7}, "V 3d": {"electrons_per_atom": 2.9, "centre_eV": -3.19, "lower_mark_eV": -5.3, "upper_mark_eV": -1.4}, "P 3p": {"electrons_per_atom": 1.0, "centre_eV": -4.86, "lower_mark_eV": -6.0, "upper_mark_eV": -2.3}, "O 2p": {"electrons_per_atom": 4.9, "centre_eV": -2.46, "lower_mark_eV": -5.6, "upper_mark_eV": -0.5}}, "shares_within_0.3_eV_of_the_valence_band_top_percent": {"O 2p": 96, "Ba 5d": 1, "V 3d": 1, "the rest": 2}, "shares_within_0.3_eV_of_the_conduction_band_bottom_percent": {"V 3d": 74, "O 2p": 22, "Ba 5d": 1, "the rest": 3}, "shares_of_the_highest_filled_state_percent": {"O 2p": 98, "V 3d": 1, "the rest": 1}, "shares_of_the_lowest_empty_state_percent": {"V 3d": 75, "O 2p": 20, "Ba 5d": 1, "the rest": 3}}, "ground_state": {"method": "r²SCAN", "program": "our DFT code", "energy_above_hull_meV_per_atom": 0, "magnetic_order": "none"}, "notes_on_the_results": {"notes": ["The highest energy at which Ba 5p holds most of the states is −9.87 eV, and the next band begins 1.95 eV above that."]}, "run_times": {"this_property": ["Our DFT code, r²SCAN single point with density of states, 2 runs (36 atoms, 45 k-points, 420-point k-mesh for the density of states): 85 s to 2.2 min each on 16 vCPUs.", "Of these, the runs added for the analysis of the shells (methods run: r²SCAN) used 35 vCPU-minutes.", "Of these, the runs added for the analysis of the band edges (methods run: r²SCAN) used 23 vCPU-minutes.", "A calculation may also rest on runs that weren't added for it."]}}